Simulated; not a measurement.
{"formula": "TiMnP", "space_group": "P-62m", "property": "optical response and colour of a metal", "method": {"name": "r²SCAN", "program": "dft", "known_error": "In our tests on 21 metals, its reflectance near 633 nm missed the measured one by 4 percentage points in the median, but by 19 to 28 in copper, TiN and AuAl₂, and in an earlier test by 38 in VN."}, "notes": ["The spectrum is that of independent particles, without local fields or spin–orbit coupling. The free electrons' damping isn't calculated, but taken as 0.1 eV. The transitions between bands are smeared by 0.1 eV, and their lifetimes, which would smooth peaks and dips, are left out.", "A reflectance is a flat surface's at normal incidence, and the colour is that of its mirror reflection in daylight. They and ε are means over polarisations. The film is free-standing and has that mean ε, and the sunlight is AM1.5G. The sphere is far smaller than the wavelength, and a value for a range is a mean over photon energy.", "These are the figures of the magnetic order that is given, and can change much with that order. The plasma energy and colour can be far off if the moments are false. Its magnetic order, with its orbitals, has less symmetry than the structure, and so adds to any difference between polarisations. Domains, or warmth, would average that part out.", "The lowest plasmon is taken as the first energy at which ε₁ rises through zero with an ε₂ under 2, or under 5 if that zero is sharp. The strongest peak of energy loss can lie far higher. Over 8 eV ε₁ often grazes zero, so the plasmon can be many eV wide, and another zero could have counted. Its energy hasn't been tested against measurement.", "The remaining notes are on the crystal's structure and ground state.", "r²SCAN can give a metal moments that are too large, or that the real one lacks, and can choose the wrong order."], "caution": "The crystal's structure or ground state is in some doubt; see the notes after the results.", "structure": {"cell": {"a": 6.261, "c": 3.424}, "sites": [["Ti", "3f", 0.411, 0, 0], ["Mn", "3g", 0.7501, 0, 0.5], ["P", "1a", 0, 0, 0], ["P", "2d", "1/3", "2/3", 0.5]], "relaxed_in": "r²SCAN", "starting_structure": "a calculated one from the Materials Project"}, "values": {"unscreened_plasma_energy_of_free_electrons_eV": 2.27, "polarisation_of_plasmon_and_onset": "along c", "lowest_plasmon_eV": 20.99, "interband_onset_eV": null, "reflectance_percent": {"450 nm": 50, "550 nm": 53, "633 nm": 55, "650 nm": 56}, "permittivity_at_633_nm": {"ε1": 1.3, "ε2": 23}, "interband_ε2": {"0.5 eV": 61, "0.75 eV": 47, "1 eV": 37, "1.25 eV": 31, "1.5 eV": 27, "2 eV": 23, "3 eV": 14, "5 eV": 8.8}, "colour_CIELAB": {"L*": 78, "a*": 1, "b*": 3, "C*": 3}, "sunlight_absorbed_by_an_opaque_piece_percent": 44, "daylight_through_a_10_nm_film_percent": 22, "width_of_hyperbolic_range_eV": null, "absorption_of_a_small_sphere_in_water_um2_per_um3": {"400 to 700 nm": 14, "700 to 1350 nm": 4.4}, "mean_interband_ε2_from_800_to_2500_nm": 38}, "ground_state": {"method": "r²SCAN", "program": "dft", "energy_above_hull_meV_per_atom": 34, "magnetic_order": "ferrimagnetic"}, "notes_on_the_results": {"notes": ["The free electrons' plasma energy is 2.27 eV (2.0 across c and 2.7 along c). The plasmon is given for light polarised along c, where the crystal conducts best. That polarisation's ε₁ first rises through zero at 0.94 eV, but with an ε₂ of 34 that is too damped to count as a plasmon. The lowest zero that is sharp, or has little loss, is the plasmon at 20.99 eV.", "For light polarised along c, the ε₂ of the transitions between bands is already over 1 at 0.3 eV, the lowest energy that is looked at, so no onset is given. A clear window, in which it stays under 1 just above the plasmon, is looked for only where the plasmon lies under 5 eV.", "At 633 nm, depending on the polarisation, the reflectance runs from 52 to 59%, a contrast of 7 points.", "The absorption of a small sphere of it in water has no strong, clear peak between 0.5 and 5 eV, but rises to 47 μm² per μm³ by 5 eV. The sphere's plasmon needs ε₁ near −3.5 and a small ε₂.", "From 2.02 eV to 3.58 eV, ε₁ is negative for one polarisation and positive for another, and that is the widest of several such stretches. But to count as hyperbolic it has to be larger in size than ε₂ in both, and no such range is 0.05 eV wide. Within that stretch it comes nearest at 2.72 eV, where ε is −1.9 + 16i across c and 2.3 + 15i along c.", "The order of its spins splits polarisations that the structure makes alike, so its contrast between polarisations and any hyperbolic range may owe something to that order, and aren't given as values.", "The remaining notes are on the crystal's structure and ground state.", "The crystal lies 34 meV per atom above another structure of this formula, one built by analogy with a form of TiVP, in space group Pnma.", "A non-collinear magnetic order, of which none was calculated, is likely to be lower.", "In its magnetic order, a distortion shifts atoms by up to 0.01 Å, which is averaged out in the structure that is given."]}, "run_times": {"this_property": ["r²SCAN single point with independent-particle optics (9 atoms, 896 k-points, 118 bands, k·p interpolation between the k-points, spin-polarised): 87 s on 16 vCPUs (AMD EPYC)."]}}